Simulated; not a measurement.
{"formula": "La2InGe2", "space_group": "P4/mbm", "property": "Raman spectrum", "method": {"name": "harmonic modes at Γ, from force constants by perturbation theory in r²SCAN", "program": "The DFT code, with our own scripts for the modes and their symmetries", "known_error": "In our tests on 8 metals, half of 23 measured Raman lines were met within 2.1%, but three were 13 to 15% off."}, "notes": ["Only a few kinds of bond are examined in naming a mode's motion, so it may also stretch others.", "The lines' areas aren't calculated.", "The k-points can move a metal's low modes far: in our tests a denser mesh raised one by half in one metal, and made a large imaginary one real in another."], "caution": "Some of these results are doubtful; see the notes after them.", "values": {"lines_allowed_by_symmetry": 8, "strongest_line_cm-1": null, "strongest_line_percent_of_area": null, "strongest_line_efficiency_1e-9_per_cm_per_sr": null, "total_efficiency_1e-9_per_cm_per_sr": null, "lines": [{"frequency_cm-1": 65, "symmetry": "B1g", "kinetic_energy_and_motion": "La 89%"}, {"frequency_cm-1": 97, "symmetry": "Eg", "kinetic_energy_and_motion": "La 84%, Ge 16%"}, {"frequency_cm-1": 108, "symmetry": "A1g", "kinetic_energy_and_motion": "La 94%"}, {"frequency_cm-1": 123, "symmetry": "B1g", "kinetic_energy_and_motion": "Ge 89%; turns Ge₂ groups"}, {"frequency_cm-1": 135, "symmetry": "B2g", "kinetic_energy_and_motion": "La 100%"}, {"frequency_cm-1": 136, "symmetry": "Eg", "kinetic_energy_and_motion": "Ge 84%, La 16%; turns Ge₂ groups"}, {"frequency_cm-1": 211, "symmetry": "A1g", "kinetic_energy_and_motion": "Ge 94%; stretches Ge–Ge"}, {"frequency_cm-1": 219, "symmetry": "B2g", "kinetic_energy_and_motion": "Ge 100%; stretches Ge–Ge"}], "optical_modes_by_where_symmetry_allows_them": {"Raman": "2A1g + 2B1g + 2B2g + 2Eg", "infrared": "2A2u + 5Eu", "neither Raman nor infrared": "A1u + 2A2g + 2B1u"}}, "structure": {"cell": {"a": 7.727, "c": 4.446}, "sites": [["La", "4g", 0.181, 0.681, 0], ["In", "2b", 0, 0, 0.5], ["Ge", "4h", 0.3849, 0.8849, 0.5]], "relaxed_in": "r²SCAN", "starting_structure": "a calculated one from the Materials Project"}, "ground_state": {"method": "r²SCAN", "program": "dft", "energy_above_hull_meV_per_atom": 0, "magnetic_order": "none"}, "notes_on_the_results": {"notes": ["In r²SCAN the crystal has no gap, so any laser would be in resonance.", "A separate calculation of its harmonic spectrum, by frozen waves, found no imaginary mode at its own wavevectors.", "The remaining notes are on the crystal's structure and ground state.", "Learned potentials relaxed some other structures of this formula and put them higher, and DFT didn't calculate them, so one may still be lower."]}, "run_times": {"this_property": ["r²SCAN DFPT Γ-point phonons with their ground state (10 atoms, 350 k-points): 9.0 min on 16 vCPUs (AMD EPYC)."]}}